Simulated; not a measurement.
{"reaction": "GeCl2(OH2) → GeCl2 + H2O", "what": "Loss of OH2 from aquadichlorogermanium as a neutral molecule, in the gas", "ligands": {"OH2": "aqua"}, "about": "Each species is calculated as one uncharged molecule in vacuum, in its lowest form found, whatever its form in a real solid, liquid or vapour. Molecules are chosen to fill series, and some have never been made.", "series": ["Loss of OH2 from MCl2(OH2) as a neutral molecule, in the gas", "Loss of L from GeCl2L as a neutral molecule, in the gas"], "method": {"program": "Our DFT code, in Gaussian basis sets, with all electrons and scalar relativity (X2C).", "structures": "Shapes, conformers and spins were searched with the learned potential OrbMol-v2. The lowest few of each spin were then relaxed in PBE0-D3(BJ), which also gave the harmonic vibrations. That used x2c-TZVPPall on C and H, and the energies' basis on other atoms.", "energies": "Single points on those structures, each with a search for lower electronic states, in x2c-TZVPPall (quadruple zeta from K on) with added diffuse functions, and with no counterpoise correction. Open shells are unrestricted, and so is a singlet where that lowers it. Each species has the spin that is lowest in ωB97M-V, which is the main method. ωB97M(2) is a double hybrid.", "CCSD(T)": "On restricted Hartree–Fock orbitals, in x2c-TZVPPall, plus MP2's change on going to x2c-QZVPPall with added diffuse functions. Hf to Hg instead have cc-pwCVTZ-PP and cc-pwCVQZ-PP, with core potentials. The valence is correlated, with any shells just under it, and the rest is frozen. It isn't extrapolated to a complete basis.", "ωB97M-V in PySCF": "A repeat in a second code, PySCF, on the same structures, in def2-TZVPPD, which has core potentials beyond Kr and otherwise no relativity.", "thermal_terms": "An ideal gas at 1 bar, of rigid rotors with PBE0-D3(BJ)'s unscaled harmonic vibrations. The entropy of modes under about 100 cm⁻¹ is damped by Grimme's formula. Only one conformer counts, so entropies and free energies of floppy molecules are rough. All the methods share these terms, and the spin–orbit shift.", "charges_and_bond_orders": "Intrinsic charges and spin populations come from our DFT code's own form of intrinsic atomic orbitals, and bond orders are Wiberg–Mayer indices in similar orbitals.", "spin_orbit_coupling": "Only degenerate radicals' first-order lowering is counted, from their PBE0 orbitals, or for a free atom from our DFT code's built-in PBE atom."}, "check_against_measurements": "This reaction counts as unchecked, as the check had too few cases like it. On 25 measured binding enthalpies of neutral ligands (mostly CO on transition metals, and amines and ethers on group 13), ωB97M-V is off by a mean of 13 kJ/mol (12%), and misses the marks that were set beforehand.", "check_of_the_search": "Of 139 random reactions that were searched again, with 2.5 times the effort and other random starts, 0 of 263 species and 2 of 32 saddles came out over 4 kJ/mol lower. The largest fall in a barrier was 41 kJ/mol (13%). The reaction enthalpies moved by a mean of 0.1 kJ/mol (0.04%). That leaves out 1 whose repeat hadn't ended.", "products_less_reactants": {"enthalpy_at_298_K_kJ_per_mol": {"ωB97M-V": 54.6, "PBE0-D3(BJ)": 54.7, "r²SCAN-D4": 57.5, "ωB97M(2)": 51.8, "CCSD(T)": 47.6, "ωB97M-V in PySCF": 55.1}, "agreement": "The 6 values agree on its sign. They span 10 kJ/mol, or 18% of ωB97M-V's.", "its_parts_kJ_per_mol": {"ωB97M-V electronic energy": 61.5, "spin–orbit shift": 0.0, "PBE0-D3(BJ) zero-point energy": -9.5, "heating to 298 K": 2.6}, "PBE0-D3(BJ)_entropy_at_298_K_J_per_mol_K": 132, "ωB97M-V_Gibbs_energy_at_1_bar_kJ_per_mol": {"298 K": 15, "500 K": -11, "700 K": -37}, "D3(BJ)_dispersion's_part_of_PBE0's_value_kJ_per_mol": 6.0}, "the_broken_bond_in_PBE0-D3(BJ)": {"ligand": "OH2", "distances_Å": {"Ge–O": 2.232}, "bond_order": 0.33, "relaxed_force_constant_N_per_m": 44, "ligand's_intrinsic_charge_e": 0.15, "ligand's_Bader_charge_e": 0.06, "electronic_energy_to_part_the_unrelaxed_fragments_kJ_per_mol": 67, "their_relaxation_afterwards_kJ_per_mol": {"the rest": -5, "the ligand": 0}}, "ceilings_on_the_rate": {"method": "A rough ceiling, as no path was searched: the equilibrium constant, times the rate at which the two products would rejoin if every collision of hard spheres 5 Å across did so, and at most kT/h. A barrier to rejoining, a change of spin or the need to line up makes the real rate lower, perhaps by powers of ten. It's the forward rate alone, in the high-pressure limit, so a small molecule at a reactor's pressure can be far slower, and a surface far faster. The rates aren't checked against measurements, and an error of 10 kJ/mol changes one 8-fold at 300 °C. The methods share their entropies, whose error can be tenfold too, and isn't in the spread.", "200 °C": {"log10_of_the_rate_per_s": {"ωB97M-V": 10.8, "PBE0-D3(BJ)": 10.8, "r²SCAN-D4": 10.5, "ωB97M(2)": 11.1, "CCSD(T)": 11.6}, "spread_across_methods_in_powers_of_ten": 1.1, "in_ωB97M-V": {"set_by": "the products' parting", "ΔH_kJ_per_mol": 53, "log10_of_the_prefactor_of_exp(−ΔH/RT)_per_s": 16.7}}, "300 °C": {"log10_of_the_rate_per_s": {"ωB97M-V": 11.8, "PBE0-D3(BJ)": 11.8, "r²SCAN-D4": 11.6, "ωB97M(2)": 12.1, "CCSD(T)": 12.5}, "spread_across_methods_in_powers_of_ten": 0.9, "in_ωB97M-V": {"set_by": "the products' parting", "ΔH_kJ_per_mol": 52, "log10_of_the_prefactor_of_exp(−ΔH/RT)_per_s": 16.5}}, "400 °C": {"log10_of_the_rate_per_s": {"ωB97M-V": 12.5, "PBE0-D3(BJ)": 12.5, "r²SCAN-D4": 12.3, "ωB97M(2)": 12.7, "CCSD(T)": 13.1}, "spread_across_methods_in_powers_of_ten": 0.8, "in_ωB97M-V": {"set_by": "the products' parting", "ΔH_kJ_per_mol": 50, "log10_of_the_prefactor_of_exp(−ΔH/RT)_per_s": 16.4}}}, "species": [{"species": "GeCl2(OH2)", "name": "aquadichlorogermanium", "formula": "H2Cl2GeO", "spin": "singlet", "starts_relaxed": {"by the learned potential": 40, "by DFT, until clearly higher": 3}, "in_PBE0-D3(BJ)": {"bonds_to_the_centre": [{"ligand": "Cl", "count": 2, "distances_Å": {"Ge–Cl": 2.242}, "bond_order": 0.88, "relaxed_force_constant_N_per_m": 152, "ligand's_intrinsic_charge_e": -0.38}, {"ligand": "OH2", "count": 1, "distances_Å": {"Ge–O": 2.232}, "bond_order": 0.33, "relaxed_force_constant_N_per_m": 44, "ligand's_intrinsic_charge_e": 0.15}], "angles_degrees": {"Cl–Ge–Cl": [100], "Cl–Ge–O": [86]}, "centre's_charge_e": {"intrinsic": 0.62, "Bader": 1.18}, "dipole_moment_D": 2.61, "highest_filled_level_eV": -7.75, "orbital_gap_eV": 6.2, "zero_point_energy_kJ_per_mol": 71.8, "entropy_at_298_K_J_per_mol_K": 353, "strongest_harmonic_infrared_bands_[cm⁻¹,km/mol]": [[335, 111], [368, 48], [607, 347], [1633, 55], [3826, 127]], "atoms_Å": "Ge 0.000 0.000 0.000; Cl -0.822 0.304 -2.064; Cl 0.032 2.127 0.709; O 1.986 0.457 -0.912; H 2.129 1.360 -0.598; H 1.744 0.540 -1.844"}}, {"species": "GeCl2", "name": "germanium dichloride", "formula": "Cl2Ge", "spin": "singlet", "spins_tried": ["singlet", "triplet"], "starts_relaxed": {"by the learned potential": 14, "by DFT, until clearly higher": 7}, "in_PBE0-D3(BJ)": {"bonds_to_the_centre": [{"ligand": "Cl", "count": 2, "distances_Å": {"Ge–Cl": 2.182}, "bond_order": 1.04, "relaxed_force_constant_N_per_m": 213, "ligand's_intrinsic_charge_e": -0.31}], "angles_degrees": {"Cl–Ge–Cl": [100]}, "centre's_charge_e": {"intrinsic": 0.61, "Bader": 1.14}, "dipole_moment_D": 2.1, "highest_filled_level_eV": -8.22, "orbital_gap_eV": 5.13, "zero_point_energy_kJ_per_mol": 5.6, "entropy_at_298_K_J_per_mol_K": 296, "strongest_harmonic_infrared_bands_[cm⁻¹,km/mol]": [[155, 2], [380, 124], [403, 49]], "atoms_Å": "Ge 0.000 0.000 0.000; Cl 1.237 0.302 -1.771; Cl 1.312 -1.291 1.171"}}, {"species": "H2O", "name": "water", "formula": "H2O", "smiles": "O", "spin": "singlet"}], "run_times": ["search over shapes, conformers and spins, with the learned potential OrbMol-v2, 3 runs (3 to 6 atoms): 13 to 42 s each on 4 vCPUs (AMD EPYC).", "PBE0-D3(BJ) relaxations and vibrations, in our DFT code, 3 runs (3 to 6 atoms): 7 to 210 s each on 4 vCPUs (AMD EPYC).", "single points in four functionals, with PBE0's charges and bond orders, in our DFT code, 3 runs (3 to 6 atoms): 13 to 59 s each on 4 vCPUs (AMD EPYC).", "CCSD(T) in a triple-zeta basis, and MP2 in a quadruple-zeta one, in our DFT code (6 atoms): 25 s on 8 vCPUs (AMD EPYC).", "CCSD(T) in a triple-zeta basis, and MP2 in a quadruple-zeta one, in our DFT code, 2 runs (3 atoms): 3 to 6 s each on 4 vCPUs (AMD EPYC).", "PBE0-D3(BJ) single points of the two unrelaxed fragments, in our DFT code (3 atoms): 7 s on 4 vCPUs (AMD EPYC)."]}